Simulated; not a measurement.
{"formula": "CaY2CSb", "space_group": "P4/mmm", "property": "relaxed structure and formation energy", "method": {"name": "r²SCAN", "program": "dft", "known_error": "On compounds other than oxides and halides in our tests, it missed measured formation enthalpies by 0.06 eV per atom and volumes by 1.6% on average. Its competing phases and elements may have used any of our builds. Put on one zero, their energies agreed within 0.13 meV per atom in nine of ten, but about one magnetic run in fifty ended in another state."}, "notes": ["A learned potential took the relaxation's first steps, and DFT finished it. No distortion of lower symmetry was looked for, except any that an order of spins or orbitals brings, so the crystal may be unstable against one.", "The values with spin–orbit coupling rest on a further run, with no atom moved. All the others leave it out.", "The hull is built from a list of measured and predicted phases of these elements, in the same method. Most of those were relaxed by a learned potential and then loosely by DFT, which in a few left the potential's cell as it was.", "In our tests the cohesive energies of 22 transition metals missed by 0.4 eV per atom on average, and a compound carries its elements' errors in proportion.", "The states at the Fermi level are averaged over about 0.1 eV.", "Our list of phases has no other structure of this formula, so none was compared."], "values": {"formation_energy_eV_per_atom": -0.752, "energy_above_hull_meV_per_atom": 87, "cohesive_energy_eV_per_atom": 4.85, "band_gap_eV": 0.0, "states_at_fermi_level_per_eV_per_atom": 0.39, "unenhanced_sommerfeld_coefficient_mJ_per_K2_per_mol_of_atoms": 0.92, "density_g_per_cm3": 4.97, "volume_Å3_per_atom": 23.49, "magnetic_order": "none", "formation_energy_with_spin_orbit_eV_per_atom": -0.752, "band_gap_with_spin_orbit_eV": 0.0, "states_at_fermi_level_with_spin_orbit_per_eV_per_atom": 0.39, "dimensions_of_bonding": 3, "is_polar": false, "nearest_neighbours_Å": {"Y–C": 2.44, "Ca–C": 2.48, "Ca–Sb": 3.44}, "neighbours": {"Ca": "2 C at 2.48 Å (180° apart), 4 Sb at 3.44 Å and 8 Y at 3.47 Å", "Y": "2 C at 2.44 Å (180° apart), 4 Y at 3.44 Å, 4 Ca at 3.47 Å and 4 Sb at 3.47 Å", "C": "4 Y at 2.44 Å and 2 Ca at 2.48 Å [CY₄Ca₂ octahedron]", "Sb": "4 Ca at 3.44 Å and 8 Y at 3.47 Å [cuboctahedron]"}, "lowest_mixture_of_other_formulas": [{"formula": "Y3CSb", "space_group": "Cmcm", "share_of_atoms": 0.4, "formation_energy_eV_per_atom": -0.834, "structure_is_from": "OQMD"}, {"formula": "Ca5Sb3", "space_group": "Pnma", "share_of_atoms": 0.32, "formation_energy_eV_per_atom": -1.194, "structure_is_from": "the Materials Project"}, {"formula": "Y2C", "space_group": "R-3m", "share_of_atoms": 0.168, "formation_energy_eV_per_atom": -0.418, "structure_is_from": "the Materials Project"}, {"formula": "Y3C4", "space_group": "P4/mnc", "share_of_atoms": 0.112, "formation_energy_eV_per_atom": -0.475, "structure_is_from": "the Materials Project"}], "energy_above_that_mixture_meV_per_atom": 87}, "structure": {"cell": {"a": 4.871, "c": 4.951}, "sites": [["Ca", "1a", 0, 0, 0], ["Y", "2e", 0, 0.5, 0.5], ["C", "1b", 0, 0, 0.5], ["Sb", "1c", 0.5, 0.5, 0]], "relaxed_in": "r²SCAN", "before_relaxation": {"source": "a calculated one from the Alexandria database", "space_group": "P4/mmm", "cell": {"a": 4.888, "c": 4.961}, "sites": [["Ca", "1a", 0, 0, 0], ["Y", "2e", 0, 0.5, 0.5], ["C", "1b", 0, 0, 0.5], ["Sb", "1c", 0.5, 0.5, 0]]}}, "notes_on_the_results": {"notes": ["The formation energy is relative to fcc Ca, hcp Y (ferromagnetic in r²SCAN, unlike the real metal; the moments lower that metal by about 40 meV per Y atom), graphite and rhombohedral Sb.", "No lower state came from starting with parallel spins."]}, "run_times": {"relaxation_and_ground_state": ["The learned potential PET-MAD, first guess at the structure, which DFT may not use (5 atoms): 12 s on 4 vCPUs (AMD EPYC).", "r²SCAN single point, 5 runs (5 atoms): from 5 s (250 k-points, light settings) to 9 s (686 k-points) on 4 vCPUs (AMD EPYC), summing to 36 s.", "r²SCAN relaxation (5 atoms, 320 k-points, 4 steps): 10 s on 4 vCPUs (AMD EPYC).", "r²SCAN single point with band energies (5 atoms, 360 k-points, bands at 193 k-points): 7 s on 4 vCPUs (AMD EPYC).", "r²SCAN single point with density of states (5 atoms, 216 k-points, 1,728-point k-mesh for the density of states): 11 s on 4 vCPUs (AMD EPYC).", "r²SCAN+SOC single point with density of states (5 atoms, 216 k-points, 1,728-point k-mesh for the density of states): 11 s on 16 vCPUs (AMD EPYC).", "Together these used 8.0 vCPU-minutes."]}}